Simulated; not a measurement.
{"title": "H₂O breaking the last Si–N back bond of (*N)Si(OH)₃, with a second H₂O as the proton's relay, on amorphous Si₃N₄ with 4.3 NH₂ and 4.3 NH per nm² (after 2 H₂O), at site 3", "sort": "cleavage of the last back bond", "process": "chemical etching, by neutral molecules or atoms in a vacuum, with no ions, light or solvent", "equation": "(*N)Si(OH)₃ + H₂O(g) + H₂O(g) → *NH + H₂O(g) + Si(OH)₄(g)", "notation": "A star marks an atom that is bound to the rest of the solid, a dot a dangling bond, and (g) one molecule or atom in the gas.", "surface": "amorphous Si₃N₄ with 4.3 NH₂ and 4.3 NH per nm². On the reacting Si atom, OH took the place of NH₂. The surface had already been through (*N)₃Si(OH) + H₂O(g) → (*N)₂Si(OH)₂ + *NH. Then came (*N)₂Si(OH)₂ + H₂O(g) → (*N)Si(OH)₃ + *NH. Each earlier step gave the lowest such product that a search found, whatever its barrier. The values are those of this slab's site 3 alone, and a glass's other sites can differ widely, even with the same formula.", "molecules": ["H₂O, water"], "series": [{"series": "A molecule breaks one of a surface atom's bonds (the etchant: H₂O; the surface: amorphous Si₃N₄ with 4.3 NH₂ and 4.3 NH per nm²; the site: 3; the bond: to *N (a back bond); the atom's end groups: (OH)₃; the atom's bonds to the solid: 1; the earlier steps: 2 × H₂O)", "what_changes": "the proton's relay", "here": "H₂O"}, {"series": "A molecule breaks one of a surface atom's bonds (the etchant: H₂O; the proton's relay: H₂O; the atom's end groups: (OH)₃; the atom's bonds to the solid: 1; the earlier steps: 2 × H₂O; the kind of bond: one to the solid)", "what_changes": "the surface and its site", "here": "amorphous Si₃N₄ with 4.3 NH₂ and 4.3 NH per nm²; site 3; (*N)Si(OH)₃; bond to *N (a back bond)"}, {"series": "A molecule breaks one of a surface atom's bonds (the etchant: H₂O; the proton's relay: H₂O; the surface: amorphous Si₃N₄ with 4.3 NH₂ and 4.3 NH per nm²; the site: 3; the atom's end groups at first: (OH); the kind of bond: one to the solid; the earlier steps' gas: H₂O)", "what_changes": "the number of earlier steps on that atom", "here": "2, (*N)Si(OH)₃, bond to *N (a back bond)"}], "method": {"slab": "The slab was cut from a glass that learned NEP potentials quenched from the melt, and that r²SCAN+rVV10 relaxed to zero stress. Its lower part is held, and the cut bonds there are capped with H. The learned PET-MAD-S 1.6 annealed both the glass and the slab's top, and r²SCAN+rVV10 then chose among several forms. For this record DFT relaxed all but the 39 held atoms of the slab's 110 (Si₃₁N₄₅H₃₁O₃), in a periodic cell of 10.73 by 10.87 Å at 87° (1.16 nm²) that is 25 Å high. The cell's sides and the held atoms' places were set beforehand, with our DFT code, another plane-wave PAW code.", "dft": "Plane-wave PAW DFT in VASP 6.6.1, with a cutoff of 500 eV, the Γ point alone, Gaussian smearing of 0.01 eV and a dipole correction. Each gas is one molecule in a box, at the same cutoff. The PAW datasets are VASP's H_GW, N_GW_new, O_GW_new and Si, whose projectors are applied in real space on slabs. Structures were converged on r²SCAN+rVV10's own forces, to 0.03 eV/Å unless a doubt says otherwise, by our optimiser, in which a learned potential only chooses the next point. Each energy is then a single point from a fresh start, with its total moment held at a whole number. Where a closed shell on a slab had orbitals that polarise easily, or a narrow gap, a start with opposed moments was tried too, and a triplet if that won, if the gap was narrow or, in r²SCAN+rVV10, if one atom had filled and empty levels close together. A molecule with a small gap was tried at other total moments. Other methods began from r²SCAN+rVV10's moments, and on a slab kept an open shell's total. The lowest state is given, and that search can miss a lower one. The values in HSE06-D3(BJ), rev-vdW-DF2 and RPBE are such single points on r²SCAN+rVV10's structures, and not those methods' own minima or saddles. RPBE has no dispersion term, so can put a state that dispersion binds, as it does a large adsorbed molecule, far too high. Short launches in RPBE start each run, seed its spins, and print the charges of r²SCAN+rVV10's orbitals, which they then hold still. Their energies and forces, of which VASP can warn, aren't used. HSE06's exact exchange is on VASP's coarser grid (PRECFOCK = Fast), which by an estimate puts about 1% of such cases off by 0.02 to 0.05 eV, or over 10% of a small value.", "search": "Paths were searched with the potential PET-MAD (PET-MAD-S 1.6, learned from r²SCAN without spin), with D3(BJ) added. From 1 choice of reacting atoms it relaxed 223 poses with the bonds half made, tried to climb from 28 of them to saddles, and drove the bonds from 16 other starts, and found 20 paths, repeats included. 7 of the lowest paths were then tried in DFT. Each saddle has a negative curvature in DFT, and was followed down on both sides. A lower path, or another reaction altogether, may exist. Any barrier between the gas and the path's start wasn't searched for in DFT. Beside those counts, a second search from 40 new starts, with another learned potential, offered DFT two further paths. The lowest product was also sought by a second search, from new starts. Adsorbed forms were then sought again, by 236 relaxations on PET-MAD, this time also keeping those in which a proton passes to a base. DFT relaxed 1 of the new forms, which gave the adsorbed complex. ", "zero_point_terms": "They are harmonic, from the vibrations of 19 atoms at and around the reacting bonds, with all the others held. DFT's are from central differences of 0.03 Å, which soften the turning of an X–H, so that a free H₂'s or HF's reads up to about 200i cm⁻¹. "}, "known_errors": ["Where 17 saddles from the same search were set against experiments, mostly for small molecules on silicon and metals, r²SCAN+rVV10's energy from the gas was off by 0.38 eV on average (70% of their mean size), and too low in 16. Against seven measured activation energies of eliminations from silanes, halodisilanes and germanes in the gas, r²SCAN+rVV10 with zero-point terms was off by 0.18 eV on average (8%), and missed our mark on the changes between like reactions (0.28 eV off, or about 100% of their mean size). On those molecules ωB97M-V (7%) and CCSD(T) (5%) met our marks. The highest step of one atom's removal didn't predict the measured activation energies of eight whole etches of Si and SiO₂, and missed our mark. Three of those, all by halogens or their atoms, had a stage for which no path to a stable product was found, and the other five were off by 0.8 eV on average (about 80%). These checks, and any counts of repeated searches, are from calculations in our DFT code, another code. The quickest 26 of 28 steps that were searched afresh in both codes had the same sort of outcome, though in one a search found only a part of the path. Their r²SCAN+rVV10 barriers and other energies differed by a mean 0.018 eV (under 2%), and by at most 0.05 eV but for two reaction energies (0.13 and 0.28 eV), whose searches probably found different products. The other 2 weren't compared.", "In a random 44 steps with a whole barrier, a harder search from another seed moved that by a mean 0.04 eV (3%), and lowered no highest saddle by over 0.05 eV, but in two it found only a barrier 0.3 or 0.5 eV (5 or 48%) higher. Of eight with a partial or stray path, it lowered one by 1.05 eV (75% of those barriers' mean). Of 11 with no barrier, it gave a saddle in one. ", "Energies are electronic ones, extrapolated to no smearing, with no zero-point, thermal or entropy terms and no spin–orbit coupling. They hold for this slab and coverage, and the slab's size wasn't varied for this case.", "A lower adsorbed form may still lie nearby. ", "A surface that earlier steps prepared may not be in its lowest form. "], "doubts": ["This is one patch of 1.2 nm² of one glass, whose sites differ from each other and from other patches'. Its top has tetrahedra that share an edge, which may be unusually reactive."], "reacting_bonds": {"mechanism_searched": "The reacting Si atom gains OH, and the N atom from which it parts gains H. The proton goes by way of a second H₂O, which takes it and gives up one of its own.", "site_and_mechanism": "by a relay", "bonds_to_form": ["Si63–O111", "O114–H112", "N66–H115"], "bonds_to_break": ["O111–H112", "O114–H115", "Si63–N66"]}, "outcome": "Two saddles were found on the path. The step's largest rise is from the path's end to the products apart. On the way other bonds change, and later change back (in intermediate 1, N100–H115 formed). A proton is held on the way by the surface's own N, so the surface helps this path as a base or a relay would. The relay gives its proton to a neighbouring NH₂, and the highest saddle is that proton's shift after the bond has parted, without the relay. ", "values": [{"quantity": "barrier", "definition": "The energy of saddle 2 less that of the adsorbed complex. It's the path's largest rise from a minimum to a later saddle. The path itself starts 0.19 eV above the latter, and no barrier between those two was calculated. Each method takes its own largest such value, among the sound states that it calculated, so in RPBE it's from the adsorbed complex to saddle 1.", "eV": {"r²SCAN+rVV10": 1.46, "HSE06-D3(BJ)": 1.52, "rev-vdW-DF2": 1.41, "RPBE": 1.33}, "agreement": "The slab's 3 methods with dispersion span 0.11 eV, or 8% of r²SCAN+rVV10's value.", "zero_point_term_to_add_eV": {"r²SCAN+rVV10": -0.12}}, {"quantity": "saddle's energy from the gas", "definition": "The energy of saddle 2 less that of the reactants apart. It's negative where the saddle lies below the gas's level. Each method takes its own largest such value, among the sound states that it calculated, so in RPBE it's from the reactants apart to saddle 1.", "eV": {"r²SCAN+rVV10": 0.14, "HSE06-D3(BJ)": 0.27, "rev-vdW-DF2": 0.18, "RPBE": 0.88}, "agreement": "The slab's 3 methods with dispersion agree on the sign, and span 0.13 eV, or 93% of r²SCAN+rVV10's value. RPBE, without dispersion, has the same sign as r²SCAN+rVV10.", "zero_point_term_to_add_eV": {"r²SCAN+rVV10": 0.06}}, {"quantity": "reverse barrier", "definition": "The energy of saddle 2 less that of the path's end. It's the largest such rise on the way back from the path's end. Each method takes its own largest such value, among the sound states that it calculated, so in RPBE it's from the path's end to saddle 1.", "eV": {"r²SCAN+rVV10": 1.83, "HSE06-D3(BJ)": 1.87, "rev-vdW-DF2": 1.75, "RPBE": 2.02}, "agreement": "The slab's 3 methods with dispersion span 0.12 eV, or 7% of r²SCAN+rVV10's value.", "zero_point_term_to_add_eV": {"r²SCAN+rVV10": -0.14}}, {"quantity": "largest rise", "definition": "Each method's own largest rise from one state to a later one, between the reactants and the products, among the states that it calculated. In r²SCAN+rVV10 it's from the path's end to the products apart.", "eV": {"r²SCAN+rVV10": 1.74, "HSE06-D3(BJ)": 1.75, "rev-vdW-DF2": 1.64, "RPBE": 1.33}, "agreement": "The slab's 3 methods with dispersion span 0.11 eV, or 6% of r²SCAN+rVV10's value.", "zero_point_term_to_add_eV": {"r²SCAN+rVV10": -0.19}}, {"quantity": "adsorption energy", "definition": "The energy of the adsorbed complex less that of the reactants apart. It's negative where the gas binds, before it reacts. Only places near the reacting sites were searched.", "eV": {"r²SCAN+rVV10": -1.33, "HSE06-D3(BJ)": -1.25, "rev-vdW-DF2": -1.22, "RPBE": -0.45}, "agreement": "The slab's 3 methods with dispersion agree on the sign, and span 0.11 eV, or 8% of r²SCAN+rVV10's value. RPBE, without dispersion, has the same sign as r²SCAN+rVV10.", "zero_point_term_to_add_eV": {"r²SCAN+rVV10": 0.19}}, {"quantity": "reaction energy", "definition": "The energy of the products apart less that of the reactants apart. It's negative where the step releases energy. The surface after was relaxed from this path's last intermediate, and may not be in its lowest form.", "eV": {"r²SCAN+rVV10": 0.04, "HSE06-D3(BJ)": 0.15, "rev-vdW-DF2": 0.07, "RPBE": -0.84}, "agreement": "The slab's 3 methods with dispersion agree on the sign, and span 0.11 eV. RPBE, without dispersion, has the opposite sign to r²SCAN+rVV10.", "zero_point_term_to_add_eV": {"r²SCAN+rVV10": 0.01}}, {"quantity": "reaction energy before anything leaves", "definition": "The energy of the path's end less that of the reactants apart.", "eV": {"r²SCAN+rVV10": -1.7, "HSE06-D3(BJ)": -1.6, "rev-vdW-DF2": -1.57, "RPBE": -1.13}, "agreement": "The slab's 3 methods with dispersion agree on the sign, and span 0.13 eV, or 8% of r²SCAN+rVV10's value. RPBE, without dispersion, has the same sign as r²SCAN+rVV10.", "zero_point_term_to_add_eV": {"r²SCAN+rVV10": 0.2}}, {"quantity": "desorption energy of what leaves", "definition": "The energy of the products apart less that of the path's end. It includes the surface's relaxation afterwards, and no barrier to it was searched for.", "eV": {"r²SCAN+rVV10": 1.74, "HSE06-D3(BJ)": 1.75, "rev-vdW-DF2": 1.64, "RPBE": 0.29}, "agreement": "The slab's 3 methods with dispersion agree on the sign, and span 0.11 eV, or 6% of r²SCAN+rVV10's value. RPBE, without dispersion, has the same sign as r²SCAN+rVV10.", "zero_point_term_to_add_eV": {"r²SCAN+rVV10": -0.19}}], "rate_constants": {"about": "log₁₀ of rates in s⁻¹ over one saddle at one site, by harmonic transition-state theory. Each takes its method's energies, and r²SCAN+rVV10's quantum vibrations of the atoms that the zero-point terms cover, with those under 50 cm⁻¹ raised to that. The spread is that of the methods with dispersion. It isn't the whole error, since tunnelling, other paths, anharmonic motion and the other atoms' entropy are left out. None is given where a barrier is too low for the theory, or from a molecule that the method binds by under 3kT. They haven't been checked against measurements, and aren't rates of growth or etching.", "tables": [{"of": "From the adsorbed complex over saddle 2. The molecule can desorb instead, so this doesn't rank gases by how readily they react. Another stretch of the step rises by more than this barrier, so the whole step can be slower. In RPBE another of the path's rises is larger, so there the step can be slower than this.", "rates": [{"celsius": 25, "log10_per_second": {"r²SCAN+rVV10": -9.2, "HSE06-D3(BJ)": -10.2, "rev-vdW-DF2": -8.3, "RPBE": -3.8}, "spread_in_decades": 1.9}, {"celsius": 250, "log10_per_second": {"r²SCAN+rVV10": 0.6, "HSE06-D3(BJ)": 0.1, "rev-vdW-DF2": 1.2, "RPBE": 3.7}, "spread_in_decades": 1.1}, {"celsius": 600, "log10_per_second": {"r²SCAN+rVV10": 5.8, "HSE06-D3(BJ)": 5.5, "rev-vdW-DF2": 6.1, "RPBE": 7.7}, "spread_in_decades": 0.6}]}, {"of": "Backwards from the path's end over saddle 2. The molecule can desorb instead, so this doesn't rank gases by how readily they react. In RPBE another of the path's rises is larger, so there the step can be slower than this.", "rates": [{"celsius": 25, "log10_per_second": {"r²SCAN+rVV10": -15.8, "HSE06-D3(BJ)": -16.4, "rev-vdW-DF2": -14.5, "RPBE": -15.7}, "spread_in_decades": 1.9}, {"celsius": 250, "log10_per_second": {"r²SCAN+rVV10": -3.3, "HSE06-D3(BJ)": -3.6, "rev-vdW-DF2": -2.5, "RPBE": null}, "spread_in_decades": 1.1}, {"celsius": 600, "log10_per_second": {"r²SCAN+rVV10": 3.4, "HSE06-D3(BJ)": 3.2, "rev-vdW-DF2": 3.9, "RPBE": null}, "spread_in_decades": 0.7}]}]}, "notes": ["Where two minima follow each other on the path, the saddle between them wasn't located. They can differ in conformation or in bonding.", "A separate search over sites and conformers found no product of this equation alone that lies more than 0.05 eV below this path's."], "states": {"about": "All of these are r²SCAN+rVV10's, unless a key names another method. An atom's number is its place in the cell, and a bonded neighbour is any atom within about 1.3 times the sum of the covalent radii, which at a saddle can be a mere contact. Energies count from the surface before the step, with any arriving gas far away. An imaginary wavenumber is from DFT's curvature along a direction that the optimiser's model gave, so its size is roughly a lower limit. Stiff vibrations are the harmonic ones above 1300 cm⁻¹, of the atoms around the reacting bonds alone. A slab's gap and edges are those of the whole thin slab at its k-points, surface states and underside included, so they aren't the material's own. Where a molecule has no bound empty level, its LUMO is a state of its box. The dipole is the whole cell's, and is positive where its positive end is on top. Bader's charges are from VASP's smooth valence density, in basins that critic2 found, and in tests lay up to 0.23 e from those of our DFT code (about 6% of Si's, and 10% of H's). ", "in_order": [{"state": "the surface before the step", "is": "a minimum", "lengths_Å": {"Si63–N66": 1.75}, "stiff_vibrations_per_cm": [1564, 3307, 3499, 3557, 3586, 3723], "bonded_neighbours_Å": {"Si63": "O105 1.62, O103 1.64, O108 1.64, N66 1.75", "N66": "Si63 1.75, Si71 1.76, Si51 1.76"}, "bader_charges_e": {"Si63": 3.18, "N66": -2.31}, "gap_eV": {"r²SCAN+rVV10": 4.05, "HSE06-D3(BJ)": 4.82}, "band_edges_from_the_vacuum_eV": {"r²SCAN+rVV10": {"highest_filled": -5.31, "lowest_empty": -1.26}, "HSE06-D3(BJ)": {"highest_filled": -5.97, "lowest_empty": -1.15}}, "dipole_e_Å": -0.03}, {"state": "the first arriving gas", "is": "a molecule of H₂O", "lengths_Å": {"O111–H112": 0.96}, "stiff_vibrations_per_cm": [1629, 3778, 3882], "bonded_neighbours_Å": {"O111": "H112 0.96, H113 0.96", "H112": "O111 0.96"}, "bader_charges_e": {"O111": -1.25, "H112": 0.62}, "homo_lumo_gap_eV": {"r²SCAN+rVV10": 7.19, "HSE06-D3(BJ)": 7.95}}, {"state": "the second arriving gas", "is": "a molecule of H₂O", "lengths_Å": {"O114–H115": 0.96}, "stiff_vibrations_per_cm": [1629, 3778, 3882], "bonded_neighbours_Å": {"O114": "H115 0.96, H116 0.96", "H115": "O114 0.96"}, "bader_charges_e": {"O114": -1.25, "H115": 0.62}, "homo_lumo_gap_eV": {"r²SCAN+rVV10": 7.19, "HSE06-D3(BJ)": 7.95}}, {"state": "the adsorbed complex", "is": "a minimum off the path, the lowest that was found with the gas whole, which may lie at another site", "energy_eV": -1.33, "lengths_Å": {"O114–H112": 3.78, "O111–H112": 0.96, "O114–H115": 0.97, "H113–N72": 1.87, "H116–O105": 1.86}, "bonded_neighbours_Å": {"N72": "H90 1.02, Si69 1.75, Si59 1.76", "O105": "H107 1.01, Si63 1.64", "O111": "H112 0.96, H113 0.99", "H112": "O111 0.96", "H113": "O111 0.99", "O114": "H116 0.97, H115 0.97", "H115": "O114 0.97", "H116": "O114 0.97"}, "bader_charges_e": {"N72": -1.99, "O105": -1.51, "O111": -1.31, "H112": 0.62, "H113": 0.67, "O114": -1.33, "H115": 0.63, "H116": 0.66, "sum over the atoms from the gas": -0.06}, "gap_eV": {"r²SCAN+rVV10": 4.11, "HSE06-D3(BJ)": 4.83}, "dipole_e_Å": 0.11}, {"state": "the path's start", "is": "a minimum", "energy_eV": -1.14, "lengths_Å": {"Si63–O111": 3.35, "O114–H112": 1.85, "N66–H115": 4.28, "O111–H112": 0.98, "O114–H115": 0.99, "Si63–N66": 1.72}}, {"state": "saddle 1", "is": "a saddle", "energy_eV": -0.09, "lengths_Å": {"Si63–O111": 1.83, "O114–H112": 1.17, "N66–H115": 3.49, "O111–H112": 1.25, "O114–H115": 1.21, "Si63–N66": 1.94}, "angles_deg": {"H112–O111–Si63": 104, "N66–Si63–O111": 157, "O111–H112–O114": 171, "H115–O114–H112": 102, "O114–H115–N66": 127, "Si63–N66–H115": 57}, "imaginary_wavenumber_per_cm": 923, "bonded_neighbours_Å": {"Si63": "O103 1.66, O108 1.68, O105 1.70, O111 1.83, N66 1.94", "N66": "Si71 1.71, Si51 1.74, Si63 1.94", "O111": "H113 0.96, H112 1.25, Si63 1.83", "H112": "O114 1.17, O111 1.25", "O114": "H116 0.96, H112 1.17, H115 1.21", "H115": "O114 1.21, N100 1.30"}, "bader_charges_e": {"Si63": 3.2, "N66": -2.28, "O111": -1.35, "H112": 0.65, "O114": -1.26, "H115": 0.59}, "gap_eV": {"r²SCAN+rVV10": 3.89, "HSE06-D3(BJ)": 4.56}, "dipole_e_Å": 0.17, "other_bonds_since_the_reactants": "N100–H115 formed"}, {"state": "intermediate 1", "is": "a minimum", "energy_eV": -0.98, "lengths_Å": {"Si63–O111": 1.66, "O114–H112": 0.98, "N66–H115": 3.3, "O111–H112": 1.92, "O114–H115": 2.26, "Si63–N66": 3.27}, "other_bonds_since_the_reactants": "N100–H115 formed"}, {"state": "intermediate 2", "is": "a minimum", "energy_eV": -0.92, "lengths_Å": {"Si63–O111": 1.67, "O114–H112": 0.98, "N66–H115": 3.1, "O111–H112": 1.83, "O114–H115": 3.17, "Si63–N66": 3.58}, "other_bonds_since_the_reactants": "N100–H115 formed"}, {"state": "saddle 2", "is": "a saddle", "energy_eV": 0.14, "lengths_Å": {"Si63–O111": 1.66, "O114–H112": 0.98, "N66–H115": 1.4, "O111–H112": 1.87, "O114–H115": 3.6, "Si63–N66": 3.58}, "angles_deg": {"H112–O111–Si63": 106, "N66–Si63–O111": 128, "O111–H112–O114": 173, "H115–O114–H112": 80, "O114–H115–N66": 124, "Si63–N66–H115": 60}, "imaginary_wavenumber_per_cm": 1537, "bonded_neighbours_Å": {"Si63": "O108 1.62, O105 1.63, O103 1.63, O111 1.66", "N66": "Si71 1.70, Si51 1.70", "O111": "H113 0.96, Si63 1.66", "H112": "O114 0.98", "O114": "H116 0.96, H112 0.98", "H115": "N100 1.32, Si71 1.81"}, "bader_charges_e": {"Si63": 3.22, "N66": -2.1, "O111": -1.44, "H112": 0.67, "O114": -1.29, "H115": 0.47}, "gap_eV": {"r²SCAN+rVV10": 3.77, "HSE06-D3(BJ)": 4.29}, "dipole_e_Å": 0.58, "other_bonds_since_the_reactants": "Si71–H115 and N100–H115 formed"}, {"state": "intermediate 3", "is": "a point with small forces, and perhaps no true minimum", "energy_eV": -1.39, "lengths_Å": {"Si63–O111": 1.65, "O114–H112": 0.97, "N66–H115": 1.03, "O111–H112": 1.93, "O114–H115": 4.35, "Si63–N66": 3.5}, "bonded_neighbours_Å": {"Si63": "O108 1.62, O103 1.62, O105 1.63, O111 1.65", "N66": "H115 1.03, Si51 1.75, Si71 1.75", "O111": "H113 0.96, Si63 1.65", "H112": "O114 0.97", "O114": "H116 0.96, H112 0.97", "H115": "N66 1.03"}, "bader_charges_e": {"Si63": 3.22, "N66": -1.96, "O111": -1.46, "H112": 0.65, "O114": -1.28, "H115": 0.43}, "gap_eV": {"r²SCAN+rVV10": 3.93, "HSE06-D3(BJ)": 4.48}, "dipole_e_Å": 0.44}, {"state": "the path's end", "is": "a minimum", "energy_eV": -1.7, "lengths_Å": {"Si63–O111": 1.63, "O114–H112": 1.0, "N66–H115": 1.03, "O111–H112": 4.03, "O114–H115": 3.31, "Si63–N66": 3.5}, "bonded_neighbours_Å": {"Si63": "O103 1.62, O111 1.63, O105 1.64, O108 1.64", "N66": "H115 1.03, Si71 1.74, Si51 1.76", "O111": "H113 0.96, Si63 1.63", "H112": "O114 1.00", "O114": "H116 0.96, H112 1.00", "H115": "N66 1.03"}, "bader_charges_e": {"Si63": 3.22, "N66": -1.99, "O111": -1.44, "H112": 0.66, "O114": -1.31, "H115": 0.46}, "gap_eV": {"r²SCAN+rVV10": 4.0, "HSE06-D3(BJ)": 4.64}, "dipole_e_Å": 0.21}, {"state": "the surface after the step", "is": "a minimum", "lengths_Å": {"N66–H115": 1.02}, "stiff_vibrations_per_cm": [1572, 3442, 3493, 3576], "bonded_neighbours_Å": {"N66": "H115 1.02, Si71 1.72, Si51 1.73", "H115": "N66 1.02"}, "bader_charges_e": {"N66": -1.99, "H115": 0.44}, "gap_eV": {"r²SCAN+rVV10": 3.87, "HSE06-D3(BJ)": 4.46}, "band_edges_from_the_vacuum_eV": {"r²SCAN+rVV10": {"highest_filled": -4.65, "lowest_empty": -0.78}, "HSE06-D3(BJ)": {"highest_filled": -5.3, "lowest_empty": -0.84}}, "dipole_e_Å": 0.4}, {"state": "the first leaving gas", "is": "a molecule of H₂O", "lengths_Å": {"O114–H112": 0.96}, "stiff_vibrations_per_cm": [1637, 3782, 3886], "bonded_neighbours_Å": {"H112": "O114 0.96", "O114": "H116 0.96, H112 0.96"}, "bader_charges_e": {"H112": 0.61, "O114": -1.23}, "homo_lumo_gap_eV": {"r²SCAN+rVV10": 7.2, "HSE06-D3(BJ)": 7.96}}, {"state": "the second leaving gas", "is": "a molecule of SiH₄O₄", "lengths_Å": {"Si63–O111": 1.63}, "stiff_vibrations_per_cm": [3854, 3858, 3860, 3862], "bonded_neighbours_Å": {"Si63": "O108 1.63, O105 1.63, O111 1.63, O103 1.63", "O111": "H113 0.96, Si63 1.63"}, "bader_charges_e": {"Si63": 3.22, "O111": -1.46}, "homo_lumo_gap_eV": {"r²SCAN+rVV10": 7.2, "HSE06-D3(BJ)": 7.93}}]}, "structures": {"about": "Positions in Å of the reacting groups and the atoms that hold them, with the vacuum along +z. The minima and saddles are r²SCAN+rVV10's. The slab is periodic in its plane, so two bonded atoms may be printed a cell apart.", "the path's start": "Si51 3.60 2.45 11.71; Si63 2.41 3.73 14.24; N66 2.34 2.59 12.94; Si71 1.24 1.26 13.29; N100 0.65 1.31 14.93; O103 3.62 4.80 14.05; H104 3.79 5.28 14.91; O105 2.62 3.11 15.74; H107 1.94 2.41 15.87; O108 0.94 4.50 14.24; H110 0.47 4.43 13.36; O111 3.77 5.73 16.55; H112 2.87 6.13 16.53; H113 3.60 4.82 16.83; O114 1.14 6.52 16.03; H115 0.93 5.82 15.37; H116 0.47 6.46 16.71", "saddle 1": "Si51 3.57 2.47 11.73; Si63 2.53 3.76 14.49; N66 2.31 2.65 12.92; Si71 1.26 1.34 13.23; N100 0.58 1.29 14.91; O103 3.67 4.89 14.07; H104 3.31 5.77 13.92; O105 3.38 2.50 15.25; H107 3.59 1.77 14.64; O108 0.99 4.38 14.23; H110 0.66 4.22 13.33; O111 2.22 4.33 16.21; H112 1.19 3.70 16.54; H113 2.94 4.00 16.77; O114 0.26 3.01 16.71; H115 0.36 2.24 15.78; H116 -0.51 3.56 16.60", "saddle 2": "Si51 3.60 2.46 11.72; Si63 3.05 5.31 15.01; N66 2.32 2.56 12.83; Si71 1.25 1.29 13.18; N100 1.27 1.82 14.90; O103 3.90 6.56 14.41; H104 3.49 7.04 13.64; O105 4.09 4.13 15.41; H107 4.76 3.87 14.75; O108 1.83 4.86 14.04; H110 1.97 4.00 13.51; O111 2.25 5.74 16.39; H112 0.69 4.72 16.41; H113 2.78 6.13 17.09; O114 -0.06 4.09 16.38; H115 2.25 2.38 14.22; H116 -0.44 4.10 17.26", "the path's end": "Si51 3.59 2.44 11.69; Si63 2.81 5.22 15.08; N66 2.29 2.54 12.88; Si71 1.22 1.24 13.29; N100 0.68 1.34 14.95; O103 3.80 6.20 14.25; H104 3.41 6.80 13.58; O105 3.67 3.84 15.30; H107 3.27 3.26 16.00; O108 1.40 4.89 14.30; H110 1.46 4.15 13.65; O111 2.40 5.96 16.48; H112 1.64 2.01 16.24; H113 1.85 5.44 17.07; O114 2.18 2.44 16.97; H115 2.84 2.73 13.74; H116 2.52 1.72 17.51"}, "run_times": ["relaxations with the learned potential PET-MAD and D3(BJ), 2 runs (104 to 110 atoms): 175 to 658 s each on 8 vCPUs (AMD EPYC).", "r²SCAN+rVV10 relaxation in VASP, with the learned potential PET-MAD choosing the steps, 2 runs (104 atoms): 338 to 339 s each on 16 vCPUs (AMD EPYC).", "r²SCAN+rVV10 single point in VASP, after a rough start in RPBE, 38 runs (104 to 116 atoms): 148 to 546 s each on 32 vCPUs (AMD EPYC, Intel Xeon).", "search for the lowest product with the learned potential PET-MAD and D3(BJ), 4 runs (107 to 116 atoms): 530 to 1,083 s each on 16 vCPUs (AMD EPYC).", "r²SCAN+rVV10 relaxation in VASP, with the learned potential PET-MAD choosing the steps, 26 runs (104 to 116 atoms): 148 to 849 s each on 32 vCPUs (AMD EPYC, Intel Xeon).", "r²SCAN+rVV10 relaxation of a molecule in VASP, with the learned potential PET-MAD choosing the steps, 6 runs (3 to 9 atoms): 40 to 365 s each on 8 vCPUs (AMD EPYC).", "r²SCAN+rVV10 single point of a molecule in VASP, after a rough start in RPBE, 6 runs (3 to 9 atoms): 87 to 159 s each on 8 vCPUs (AMD EPYC, Intel Xeon).", "search for the step's paths with the learned potential PET-MAD and D3(BJ) (116 atoms): 10,388 s on 16 vCPUs (AMD EPYC).", "starts for a second search with the learned potential PET-MAD and D3(BJ) (116 atoms): 936 s on 8 vCPUs (AMD EPYC).", "searches for saddles and their ends with a learned potential, and not DFT (116 atoms): 114 s on one shared H100.", "single points on a second search's paths with the learned potential PET-MAD and D3(BJ) (116 atoms): 619 s on 4 vCPUs (AMD EPYC).", "r²SCAN+rVV10 search for saddles and their ends in VASP, with the learned potential PET-MAD choosing the steps (116 atoms): 20,122 s on 32 vCPUs (AMD EPYC).", "first guesses at the step's saddles with the learned potential PET-MAD and D3(BJ) (113 atoms): 814 s on 16 vCPUs (AMD EPYC).", "relaxations with a learned potential, and not DFT (104 atoms): 26 s on one shared H100.", "checks of the proposed structures with the learned potential PET-MAD and D3(BJ) (113 atoms): 88 s on 8 vCPUs (AMD EPYC).", "rev-vdW-DF2 single point of a molecule in VASP, after a rough start in RPBE, 5 runs (3 to 9 atoms): 38 to 69 s each on 8 vCPUs (AMD EPYC, Intel Xeon).", "RPBE single point of a molecule in VASP, after a rough start in RPBE, 5 runs (3 to 9 atoms): 18 to 39 s each on 8 vCPUs (AMD EPYC, Intel Xeon).", "HSE06-D3(BJ) single point of a molecule in VASP, after a rough start in RPBE, 5 runs (3 to 9 atoms): 25 to 59 s each on 8 vCPUs (AMD EPYC, Intel Xeon).", "rev-vdW-DF2 single point in VASP, after a rough start in RPBE, 12 runs (104 to 116 atoms): 100 to 237 s each on 16 vCPUs (AMD EPYC, Intel Xeon).", "RPBE single point in VASP, after a rough start in RPBE, 12 runs (104 to 116 atoms): 94 to 185 s each on 16 vCPUs (AMD EPYC, Intel Xeon).", "HSE06-D3(BJ) single point in VASP, after a rough start in RPBE, 12 runs (104 to 116 atoms): 160 to 381 s each on 32 vCPUs (AMD EPYC, Intel Xeon).", "r²SCAN+rVV10 force constants by finite differences in VASP, 14 runs (104 to 116 atoms): 1,355 to 7,217 s each on 32 vCPUs (AMD EPYC, Intel Xeon).", "r²SCAN+rVV10 force constants by finite differences in VASP, 5 runs (3 to 9 atoms): 425 to 2,775 s each on 8 vCPUs (AMD EPYC, Intel Xeon).", "search for adsorbed complexes with the learned potential PET-MAD and D3(BJ), 4 runs (116 atoms): 676 to 896 s each on 16 vCPUs (AMD EPYC, Intel Xeon).", "r²SCAN+rVV10 search for a saddle and its ends in VASP, with the learned potential PET-MAD choosing the steps, 2 runs (116 atoms): 1,334 to 1,359 s each on 32 vCPUs (AMD EPYC)."]}